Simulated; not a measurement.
{"formula": "Ga0.75Al1.25O3", "space_group": "C2/m", "property": "random alloy", "of": {"alloy": "(Ga1-xAlx)2O3", "x": 0.625}, "method": {"name": "r²SCAN on a special quasirandom cell of 120 atoms, at 0 K and without the entropy of mixing; the gap is HSE06's without spin–orbit coupling, self-consistent on one k-point, plus what a dense mesh adds in the end members, and with degenerate band edges averaged", "program": "The DFT code, and icet 4.0 for the arrangement", "known_error": "In our tests on crystals other than halides to which it gave 4 to 6 eV, HSE06 missed 14 measured band gaps by 0.4 eV on average, nearly always too narrow, and 28 edges of absorption by as much, either way; in 15 alloys, mostly of tetrahedral semiconductors, its bowing was 0.2 eV off on average."}, "notes": ["The distances are means over each shared site's 4 or 6 nearest atoms.", "Ga is spread evenly over 2 kinds of site, though real atoms may prefer one.", "The formation energy is relative to fcc Al, α-Ga and O₂ molecules.", "Our list of phases has no other structure of this formula, so none was compared.", "Coordinates of k are in the reciprocal axes of the conventional cell."], "values": {"band_gap_eV": 5.44, "band_gap_with_spin_orbit_eV": 5.44, "gap_type": "indirect", "valence_top_at": "zone-boundary point k = (1, 0, −0.5)", "conduction_bottom_at": "Γ", "least_direct_gap_eV": 5.65, "bowing_at_this_x_eV": 1.0, "end_members_gaps_in_this_structure_eV": {"Ga2O3": 4.18, "Al2O3": 6.57}, "mixing_energy_meV_per_atom": 5.3, "interaction_parameter_eV_per_shared_site": 0.057, "formation_energy_eV_per_atom": -2.832, "density_g_per_cm3": 4.55, "volume_Å3_per_atom": 9.79, "volume_above_vegards_law_percent": 0.0, "mean_nearest_neighbour_distances_Å": {"Ga–O": 1.93, "Al–O": 1.87}}, "structure": {"cell": {"a": 11.983, "b": 2.958, "c": 5.689, "beta": 103.96}, "sites": [[{"Ga": 0.375, "Al": 0.625}, "4i", 0.0903, 0, 0.295], [{"Ga": 0.375, "Al": 0.625}, "4i", 0.3417, 0, 0.1842], ["O", "4i", 0.1618, 0, 0.6086], ["O", "4i", 0.1735, 0, 0.0659], ["O", "4i", 0.4957, 0, 0.7571]], "relaxed_in": "r²SCAN", "starting_structure": "one between the relaxed Ga2O3 and Al2O3, both begun in the structure of Ga2O3, which is a measured one from the Crystallography Open Database"}, "ground_state": {"method": "r²SCAN", "program": "dft", "energy_above_hull_meV_per_atom": 18}, "notes_on_the_results": {"notes": ["Among measured and predicted phases the hull is of Al2O3 (R-3c) and Ga2O3 (C2/m), and lies 13 meV per atom below the end members in this structure, from which the mixing energy is taken.", "The structure is the supercell's average, in Ga2O3's symmetry, and the atoms lie up to 0.09 Å from its sites. A learned potential took the relaxation's first steps, and DFT finished it."]}, "run_times": {"this_property": ["r²SCAN single point, 6 runs (10 atoms): from 5 s (450 k-points) to 13 s (96 k-points, spin-polarised) on 4 vCPUs, summing to 59 s.", "r²SCAN relaxation, 2 runs (10 atoms, 96 k-points): 7 s (5 steps) and 18 s (6 steps) on 4 vCPUs.", "r²SCAN relaxation (120 atoms, 2×2×2 k-mesh, 5 steps): 2.5 min on 16 vCPUs (AMD EPYC).", "r²SCAN single point with band energies, 7 runs (10 atoms): from 3 s (12 k-points, bands at 4 k-points) to 12 s (96 k-points, bands at 179 k-points) on 4 vCPUs, summing to 42 s.", "r²SCAN single point with band energies (120 atoms, 1 k-point, bands at 6 k-points): 46 s on 16 vCPUs (AMD EPYC).", "The learned potential PET-MAD, relaxations of the shaken end members, with the choice of their supercell (120 atoms): 35 s on 4 vCPUs (Intel Xeon).", "HSE06 single point with band energies, 4 runs (10 atoms, bands at 4 k-points): from 12 s to 42 s (both of those: 12 k-points) on 16 vCPUs, summing to 92 s.", "icet and the learned potential PET-MAD, search for a special quasirandom structure, and its relaxation to start DFT from (120 atoms): 31 s on 4 vCPUs (Intel Xeon).", "r²SCAN+SOC single point with band energies, 2 runs (10 atoms, 12 k-points, bands at 4 k-points): 10 to 29 s each on 4 vCPUs.", "HSE06 single point with unfolded bands (120 atoms, 1 k-point, bands at 4 k-points): 6.8 min on 16 vCPUs (AMD EPYC).", "Together these used 3.4 vCPU-hours.", "Its runs, timed or not, include those on its pure end members."]}}